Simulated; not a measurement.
{"formula": "Sr2InWO6", "space_group": "P2_1/c", "property": "Bader charges", "method": {"name": "r²SCAN+U (U = 3 eV on W), with Bader's analysis of the density", "program": "our DFT code", "known_error": "In our tests on over 100 crystals, our DFT code's and VASP's mean charges of an element differed by 0.01 e in the median, and by about 0.3 e at most, in perchlorates, where our DFT code's match a calculation with all the electrons."}, "notes": ["A Bader charge is not an oxidation state: in a salt it's usually smaller, and in an alloy it also counts how the atoms share the space.", "Our own script averages the atoms' charges, and gives any maximum of the density on a bond between two like atoms of a non-metal or metalloid to those atoms.", "The values leave out spin–orbit coupling.", "The remaining notes are on the crystal's structure and ground state.", "The gap in r²SCAN+U may be too narrow, but a U on Mo or W can also open a gap in a crystal that is really a metal.", "The magnetic orders were compared without spin–orbit coupling, which is strong on W, and can change which is lowest.", "r²SCAN+U can choose the wrong magnetic order, or give one to a crystal that really has none.", "A U can give moments to a compound with one d electron that really has none, as it does the metal SrVO₃, and VO₂, whose ions really pair."], "values": {"mean_charges_e": {"Sr": 1.63, "In": 1.98, "W": 2.86, "O": -1.35}, "mean_basin_volumes_Å3": {"Sr": 16.1, "In": 11.2, "W": 9.6, "O": 13.4}}, "structure": {"cell": {"a": 5.706, "b": 5.747, "c": 9.895, "beta": 124.67}, "sites": [["Sr", "4e", 0.2558, 0.0315, 0.7513], ["In", "2a", 0, 0, 0], ["W", "2d", 0.5, 0, 0.5], ["O", "4e", 0.1877, 0.0202, 0.2584], ["O", "4e", 0.2662, 0.6993, 0.0323], ["O", "4e", 0.3346, 0.2215, 0.0412]], "relaxed_in": "r²SCAN+U (U = 3 eV on W)", "starting_structure": "a calculated one from the Alexandria database"}, "ground_state": {"method": "r²SCAN+U", "program": "our DFT code", "energy_above_hull_meV_per_atom": 34, "magnetic_order": "ferromagnetic"}, "run_times": {"this_property": ["Our DFT code, r²SCAN+U single point with Bader charges (20 atoms, 160 k-points, spin-polarised): 41 s on 16 vCPUs (AMD EPYC)."]}}